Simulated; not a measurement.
{"formula": "Sc4GaGeN", "space_group": "Cmcm", "property": "electric field gradients and quadrupole couplings", "method": {"name": "r²SCAN", "program": "dft", "known_error": "In our tests on 74 crystals, 83 quadrupole couplings of various elements lay typically 10% from the measured ones, and within 25% four times in five, though small ones can be far off."}, "notes": ["The gradients are for atoms at rest. Vzz is the tensor's principal value of largest size. A coupling is the size of eQVzz/h, for the isotope's tabulated quadrupole moment Q (Stone, IAEA, INDC(NDS)-0833, 2021). A site's number counts its element's sites in the structure's order."], "caution": "Some of these results are doubtful; see the notes after them.", "values": {"sites": {"Sc1": {"Vzz_1e21_V_per_m2": -3.12, "asymmetry": 0.47, "isotope": "45Sc", "quadrupole_coupling_size_MHz": 16.6, "highest_NQR_line_MHz": 3.48}, "Sc2": {"Vzz_1e21_V_per_m2": -3.18, "asymmetry": 0.45, "isotope": "45Sc", "quadrupole_coupling_size_MHz": 16.9, "highest_NQR_line_MHz": 3.55}, "Sc3": {"Vzz_1e21_V_per_m2": -9.17, "asymmetry": 0.17, "isotope": "45Sc", "quadrupole_coupling_size_MHz": 48.8, "highest_NQR_line_MHz": 10.4}, "Ga": {"Vzz_1e21_V_per_m2": -2.39, "asymmetry": 0.04, "Vzz_axis": "along b (towards a neighbouring Sc)", "isotope": "69Ga", "quadrupole_coupling_size_MHz": 9.89, "highest_NQR_line_MHz": 4.94}, "Ge": {"Vzz_1e21_V_per_m2": -4.3, "asymmetry": 0.03, "isotope": "73Ge", "quadrupole_coupling_size_MHz": 20.4, "highest_NQR_line_MHz": 3.4}, "N": {"Vzz_1e21_V_per_m2": 3.01, "asymmetry": 0.0, "isotope": "14N", "quadrupole_coupling_size_MHz": 1.49, "highest_NQR_line_MHz": 1.12}}}, "structure": {"cell": {"a": 6.007, "b": 14.33, "c": 6.007}, "sites": [["Sc", "4c", 0, 0.0863, 0.25], ["Sc", "4c", 0, 0.4138, 0.25], ["Sc", "8d", 0.25, 0.25, 0], ["Ga", "4c", 0, 0.6109, 0.25], ["Ge", "4c", 0, 0.8895, 0.25], ["N", "4c", 0, 0.2494, 0.25]], "relaxed_in": "r²SCAN", "starting_structure": "a calculated one from the Alexandria database"}, "ground_state": {"method": "r²SCAN", "program": "dft", "energy_above_hull_meV_per_atom": 59, "magnetic_order": "none"}, "notes_on_the_results": {"notes": ["By Löwdin's projections, Ga's p orbital along the axis of Vzz holds 1.02 electrons, and the two across it 0.98 each on average. These counts move charge from anions to cations, so they compare only between sites with like neighbours, and to about 0.03 electron. In our tests an imbalance of under 0.2 electron followed the gradient poorly.", "At Sc1, Sc2, Sc3, Ge and N, a coarser mesh of k-points may change the gradient by up to a quarter, or by 0.04 × 10²¹ V/m² where it is small.", "The remaining notes are on the crystal's structure and ground state.", "The ground state's bands, in r²SCAN, touch or overlap only slightly, and that functional can close a real gap."]}, "run_times": {"this_property": ["r²SCAN single point with electric field gradients, 2 runs (14 atoms): 8 s (420 k-points) and 16 s (864 k-points) on 16 vCPUs (AMD EPYC).", "r²SCAN single point (14 atoms, 420 k-points): 31 s on 16 vCPUs (Intel Xeon).", "Together these used 15 vCPU-minutes."]}}